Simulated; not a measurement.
{"formula": "Ag5Au2Zn5", "space_group": "C2/m", "property": "Mössbauer parameters", "of": {"nucleus": "197Au"}, "method": {"name": "r²SCAN", "program": "dft", "known_error": "Those of linear gold(I) were 11 to 38% too small, and those of square-planar gold(III) up to 1.9 mm/s off, most of all where the measured one is near zero."}, "notes": ["Spin–orbit coupling is left out, which can move the gradients at and beside Au. In our tests it moved some heavy elements' by next to nothing, and Bi's in Bi₂Se₃ by over half.", "The line was fitted to shifts from −1.47 to +2.45 mm/s, so one outside that range may be further off."], "values": {"sites": {"Au": {"isomer_shift_mm_per_s": null, "quadrupole_splitting_mm_per_s": 0.71, "Vzz_1e21_V_per_m2": 6.58, "asymmetry": 0.25, "Vzz_axis": "at 64° to its shortest bond (to Zn)"}}}, "structure": {"cell": {"a": 13.222, "b": 4.487, "c": 7.691, "beta": 122.97}, "sites": [["Ag", "2a", 0, 0, 0], ["Ag", "4i", 0.0819, 0, 0.4262], ["Ag", "4i", 0.1787, 0, 0.862], ["Au", "4i", 0.3426, 0, 0.7083], ["Zn", "2d", 0, 0.5, 0.5], ["Zn", "4i", 0.2618, 0, 0.2881], ["Zn", "4i", 0.4231, 0, 0.1094]], "relaxed_in": "r²SCAN", "starting_structure": "a calculated one from the Alexandria database"}, "ground_state": {"method": "r²SCAN", "program": "dft", "energy_above_hull_meV_per_atom": 25, "magnetic_order": "none"}, "notes_on_the_results": {"notes": ["The parameters are for atoms at rest. Velocities are for the γ ray of 77.3 keV. The splitting has the sign of eQVzz, for the ground level's tabulated quadrupole moment Q of +547 mb (Stone, IAEA, INDC(NDS)-0833, 2021).", "At Au the isomer shift comes out as +2.50 mm/s.", "At Au, a coarser mesh of k-points changes the quadrupole splitting by 0.05 mm/s.", "By Löwdin's projections in the DFT code, Au's d orbitals hold 9.79 electrons, and dxy + dx²−y² − (dxz + dyz)/2 − dz² is −0.01, with z along the axis of Vzz. These counts move charge from anions to cations, so they compare only between sites with like neighbours, and to about 0.03 electron. A positive imbalance makes Vzz more positive, but uneven p orbitals, which aren't counted, often outweigh it.", "The isomer shift is against a source in Pt, from the density at the nucleus by a straight line that is fitted to the measured shifts of 12 sites. It misses those by nearly a fifth of their range, so the shift isn't given as a value."]}, "run_times": {"this_property": ["r²SCAN single point with electric field gradients (12 atoms, 980 k-points): 52 s on 16 vCPUs (Intel Xeon).", "r²SCAN single point with electric field gradients on a coarser k-mesh as a check (12 atoms, 525 k-points): 83 s on 4 vCPUs (Intel Xeon).", "r²SCAN single point (12 atoms, 525 k-points): 30 s on 16 vCPUs (Intel Xeon).", "Together these used 27 vCPU-minutes."]}}